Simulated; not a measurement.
{"formula": "Ca3MgSi2O8", "space_group": "P2_1/c", "property": "band gap under pressure", "method": {"name": "r²SCAN, from cells of slightly less and more volume with the shape and atoms relaxed, at 0 K", "program": "dft", "known_error": "In our tests of r²SCAN on nine mostly stiff crystals without moments, the gap's dE/d ln V was on average 1.0 eV from the measured one and its dE/dP 7 meV per GPa, though a soft crystal's error per GPa can be many times that."}, "notes": ["The remaining notes are on the crystal's structure and ground state.", "The gap in r²SCAN is typically 20 to 30% too narrow, by our tests."], "values": {"gap_slope_with_pressure_meV_per_GPa": 71.5, "gap_slope_with_log_volume_eV": -7.69, "least_direct_gap_slope_with_log_volume_eV": -7.65, "hydrostatic_bulk_modulus_GPa": 108}, "structure": {"cell": {"a": 9.345, "b": 5.294, "c": 13.258, "beta": 92.33}, "sites": [["Ca", "4e", 0.0738, 0.2286, 0.4204], ["Ca", "4e", 0.2195, 0.6766, 0.2577], ["Ca", "4e", 0.424, 0.2391, 0.0979], ["Mg", "4e", 0.2539, 0.7416, 0.5048], ["Si", "4e", 0.0938, 0.2263, 0.1418], ["Si", "4e", 0.3973, 0.2281, 0.3679], ["O", "4e", 0.0588, 0.7025, 0.4235], ["O", "4e", 0.067, 0.1902, 0.7559], ["O", "4e", 0.1747, 0.0415, 0.5842], ["O", "4e", 0.1866, 0.5286, 0.6278], ["O", "4e", 0.3022, 0.086, 0.938], ["O", "4e", 0.3232, 0.5519, 0.8747], ["O", "4e", 0.402, 0.1373, 0.7592], ["O", "4e", 0.447, 0.7121, 0.0725]], "relaxed_in": "r²SCAN", "starting_structure": "a measured one from the Crystallography Open Database"}, "ground_state": {"method": "r²SCAN", "program": "dft", "energy_above_hull_meV_per_atom": 17, "band_gap_eV": 5.83, "magnetic_order": "none"}, "notes_on_the_results": {"notes": ["With 2% less and more volume (steps of 0.02 in ln V), and the shape and atoms relaxed, the pressure changes by +2.20 and −2.11 GPa, which is a bulk modulus of 108 GPa. Each 1% of volume changes a by 0.56%, b by 0.14% and c by 0.30%, and the angles too.", "The r²SCAN gap changes by +154 meV when squeezed and by −153 meV when stretched, so dE/d ln V is −7.69 eV and dE/dP is 71.5 meV per GPa.", "The least direct gap changes by +153 meV when squeezed and by −153 meV when stretched, so its dE/d ln V is −7.65 eV and its dE/dP is 71.1 meV per GPa."]}, "run_times": {"this_property": ["r²SCAN relaxation in a fixed cell, 9 runs (56 atoms, 60 k-points): from 31 s (1 step) to 73 s (6 steps) on 16 vCPUs (AMD EPYC), summing to 8.7 min.", "r²SCAN single point with band energies, 3 runs (56 atoms, 16 k-points): from 25 s (bands at 32 k-points) to 32 s (bands at 49 k-points) on 16 vCPUs (AMD EPYC), summing to 88 s.", "Together these used 2.7 vCPU-hours."]}}